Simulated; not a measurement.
{"formula": "MgPd5Au6", "space_group": "Cmmm", "property": "Bader charges", "method": {"name": "r²SCAN, with Bader's analysis of the density", "program": "our DFT code", "known_error": "In our tests on over 100 crystals, our DFT code's and VASP's mean charges of an element differed by 0.01 e in the median, and by about 0.3 e at most, in perchlorates, where our DFT code's match a calculation with all the electrons."}, "notes": ["Sites are numbered by element in the order of the structure's list, and are given only where an element's atoms differ by 0.05 e or more.", "A Bader charge is not an oxidation state: in a salt it's usually smaller, and in an alloy it also counts how the atoms share the space.", "Our own script averages the atoms' charges, and gives any maximum of the density on a bond between two like atoms of a non-metal or metalloid to those atoms.", "Electrons between the atoms, as in an electride, count as an atom's unless the density has a maximum there.", "The values leave out spin–orbit coupling."], "structure": {"cell": {"a": 4.066, "b": 12.125, "c": 7.909}, "sites": [["Mg", "2a", 0, 0, 0], ["Pd", "2d", 0, 0, 0.5], ["Pd", "4i", 0, 0.3359, 0], ["Pd", "4j", 0, 0.3341, 0.5], ["Au", "4l", 0, 0.5, 0.2508], ["Au", "8n", 0, 0.167, 0.2501]], "relaxed_in": "r²SCAN", "starting_structure": "a calculated one from the Alexandria database"}, "values": {"mean_charges_e": {"Mg": 1.65, "Pd": -0.03, "Au": -0.25}, "charges_of_unlike_sites_e": {"Pd1": 0.05, "Pd2": -0.14, "Pd3": 0.05, "Au1": -0.33, "Au2": -0.22}, "mean_basin_volumes_Å3": {"Mg": 5.4, "Pd": 15.8, "Au": 18.5}}, "ground_state": {"method": "r²SCAN", "program": "our DFT code", "energy_above_hull_meV_per_atom": 3, "magnetic_order": "none"}, "run_times": {"this_property": ["Our DFT code, r²SCAN single point with Bader charges (12 atoms, 432 k-points): 50 s on 4 vCPUs (AMD EPYC)."]}}